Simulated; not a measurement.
{"formula": "BaZnSi", "space_group": "P-6m2", "property": "orbital make-up of the electronic states", "method": {"name": "r²SCAN, with Löwdin's projections of the states", "program": "our DFT code", "known_error": "In our tests on 61 crystals, our DFT code and VASP agreed within 0.05 eV on a centre and 1 point on a share nine times in ten, but another choice of orbitals often changes a share by 10 to 60% of itself, and typically moves a centre by 0.1 eV, or by 0.3 for an early metal's d and 0.7 for a metal's p."}, "notes": ["Our DFT code projects the states on free atoms' orbitals, made orthogonal by Löwdin's method, and our own script averages over energy, so counts and shares are approximate.", "A shell's centre is the mean energy of the middle 80% of its filled states, over all its element's atoms, and its marks are the means around their 10% and 90% points. Its count includes its share of the bonds, so a formally empty shell has one too.", "In our tests against measurement (in arXiv:1505.05245 and arXiv:2007.11150), r²SCAN put the d states of Zn and Cd 1.6 to 3.2 eV too high.", "Energies are from the Fermi level, and states are counted down to −17 eV. A shell may have gaps between its marks, so its centre is a mean and needn't be a level. Weight in a distant band can pull a mark far out, and the centre too.", "Densities of states are of both spins, and are converged to about 5%, except beside narrow peaks and in dips. Those at the Fermi level are averaged over about 0.1 eV, so beside a steep edge they take in its tail.", "The rest of the states lies in shells that aren't named, such as most elements' outer s, or in no orbital, as between the atoms. Most metals' empty p shells aren't projected on, so their neighbours' counts and shares take in part of that weight.", "The empty d shell of Ba is projected on for the shares, and not for the counts.", "The d shell of Ba is wide enough to take in part of the neighbours' states, so its weight at the Fermi level can be too high.", "These states are calculated without spin–orbit coupling, which would split Ba 5p."], "values": {"filled_shells": {"Ba 5p": {"electrons_per_atom": 6.0, "centre_eV": -13.88, "lower_mark_eV": -14.1, "upper_mark_eV": -13.5}, "Zn 3d": {"electrons_per_atom": 10.0, "centre_eV": -7.49, "lower_mark_eV": -7.8, "upper_mark_eV": -7.1}, "Si 3p": {"electrons_per_atom": 4.2, "centre_eV": -1.92, "lower_mark_eV": -5.1, "upper_mark_eV": -0.8}}, "states_at_the_fermi_level_per_eV_per_atom": 0.26, "mean_states_per_eV_per_atom_in_ranges_from_the_fermi_level": {"−1.5 to 0 eV": 0.57, "−0.3 to 0 eV": 0.11, "0 to 0.3 eV": 0.78, "0 to 1.5 eV": 0.43}, "shares_at_the_fermi_level_percent": {"Ba 5d": 50, "Si 3p": 22, "the rest": 28}, "states_at_the_fermi_level_per_eV_per_atom_of_its_element": {"Ba 5d": 0.39, "Zn 3d": 0.003, "Si 3p": 0.17}}, "structure": {"cell": {"a": 4.337, "c": 4.923}, "sites": [["Ba", "1a", 0, 0, 0], ["Zn", "1d", "1/3", "2/3", 0.5], ["Si", "1f", "2/3", "1/3", 0.5]], "relaxed_in": "r²SCAN", "starting_structure": "a calculated one from the Alexandria database"}, "ground_state": {"method": "r²SCAN", "program": "our DFT code", "energy_above_hull_meV_per_atom": 0, "magnetic_order": "none"}, "notes_on_the_results": {"notes": ["Within 1.5 eV of the Fermi level the density of states, per eV and atom and averaged over about 0.1 eV, is highest (1.60) at −1.05 eV. It stays above half of that from −1.33 to −0.88 eV. Within 1.5 eV of the Fermi level it is lowest (0.096) at −0.15 eV."]}, "run_times": {"this_property": ["Our DFT code, r²SCAN single point with density of states, 2 runs (3 atoms, 700 k-points, 4,212-point k-mesh for the density of states): 15 to 16 s each on 4 vCPUs (AMD EPYC).", "Of these, the runs added for the analysis of the shells (methods run: r²SCAN) used 64 vCPU-seconds.", "Of these, the runs added for the analysis of the Fermi level (methods run: r²SCAN) used 60 vCPU-seconds.", "A calculation may also rest on runs that weren't added for it."]}}